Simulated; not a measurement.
{"formula": "Na2HgGeS4", "space_group": "I-4", "property": "electric field gradients and quadrupole couplings", "method": {"name": "r²SCAN+rVV10", "program": "dft", "known_error": "These runs use's own PAW data, which differ from the ground state's."}, "notes": ["The gradients are for atoms at rest. Vzz is the tensor's principal value of largest size. A coupling is the size of eQVzz/h, for the isotope's tabulated quadrupole moment Q (Stone, IAEA, INDC(NDS)-0833, 2021). A site's number counts its element's sites in the structure's order.", "Spin–orbit coupling is left out, which can move the gradients at and beside Hg. In our tests it moved some heavy elements' by next to nothing, and Bi's in Bi₂Se₃ by over half.", "We haven't compared a gradient at Hg with measurement, so the known error doesn't cover it.", "The remaining notes are on the crystal's structure and ground state.", "The gap in r²SCAN+rVV10 is typically 20 to 30% too narrow, by our tests."], "structure": {"cell": {"a": 6.429, "c": 9.467}, "sites": [["Na", "2a", 0, 0, 0], ["Na", "2c", 0, 0.5, 0.25], ["Hg", "2b", 0, 0, 0.5], ["Ge", "2d", 0, 0.5, 0.75], ["S", "8g", 0.2008, 0.2819, 0.6304]], "relaxed_in": "r²SCAN+rVV10", "starting_structure": "a calculated one, made by putting other elements into a structure from the Materials Project or the Crystallography Open Database and relaxing it with the learned potential PET-OMat"}, "values": {"sites": {"Na1": {"Vzz_1e21_V_per_m2": 0.92, "asymmetry": 0.01, "isotope": "23Na", "quadrupole_coupling_size_MHz": 2.32, "highest_NQR_line_MHz": 1.16}, "Na2": {"Vzz_1e21_V_per_m2": 1.19, "asymmetry": 0.0, "isotope": "23Na", "quadrupole_coupling_size_MHz": 2.99, "highest_NQR_line_MHz": 1.5}, "Hg": {"Vzz_1e21_V_per_m2": 10.4, "asymmetry": 0.01, "Vzz_axis": "along c", "isotope": "201Hg", "quadrupole_coupling_size_MHz": 97.7, "highest_NQR_line_MHz": 48.8}, "Ge": {"Vzz_1e21_V_per_m2": 3.34, "asymmetry": 0.0, "isotope": "73Ge", "quadrupole_coupling_size_MHz": 15.8, "highest_NQR_line_MHz": 2.64}, "S": {"Vzz_1e21_V_per_m2": 13.6, "asymmetry": 0.74, "isotope": "33S", "quadrupole_coupling_size_MHz": 22.9, "highest_NQR_line_MHz": 12.4}}}, "ground_state": {"method": "r²SCAN+rVV10", "program": "dft", "energy_above_hull_meV_per_atom": 31, "magnetic_order": "none"}, "notes_on_the_results": {"notes": ["The remaining notes are on the crystal's structure and ground state.", "The crystal's relaxation began in space group C2 with 8 atoms in the primitive cell, and ended within 0.03 Å of the higher symmetry of space group I-4."]}, "run_times": {"this_property": ["r²SCAN+rVV10 single point with electric field gradients (8 atoms, 192 k-points): 30 s on 4 vCPUs (Intel Xeon)."]}}